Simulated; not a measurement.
{"formula": "Li(H2SeO3)(HSeO3)", "space_group": "Pc", "property": "relaxed structure and ground state", "method": {"name": "vdW-DF-cx", "program": "VASP 6.6.1", "in_general": "The crystal is relaxed with density functional theory in VASP, a plane-wave PAW code, using vdW-DF-cx, a nonlocal van der Waals functional, with spin. DFT starts from a learned potential's guess (PET-MAD or PET-OMat) where that lies near the starting structure, and from the starting structure too where the guess goes far. A few collinear magnetic orders are tried wherever a moment survives, and the relaxation keeps the starting symmetry unless such an order lowers it. All this is at 0 K, for perfectly ordered crystals, without zero-point energy, spin–orbit coupling or a Hubbard U. VASP gives the energies, forces and stresses, and our own optimiser moves the atoms and the cell, with the stress corrected for the finite cutoff."}, "values": {"volume_Å3_per_atom": 10.69, "density_g_per_cm3": 3.42, "formation_energy_eV_per_atom": -1.087, "band_gap_eV": 4.28, "least_direct_gap_eV": 4.35, "magnetic_order": "none"}, "structure": {"cell": {"a": 5.459, "b": 7.865, "c": 7.056, "beta": 122.11}, "sites": [["Li", "2a", 0, 0.2437, 0], ["H", "2a", 0.0149, 0.3908, 0.6091], ["H", "2a", 0.5064, 0.231, 0.5515], ["H", "2a", 0.9097, 0.1445, 0.3354], ["Se", "2a", 0.3409, 0.1008, 0.7763], ["Se", "2a", 0.6124, 0.3943, 0.2246], ["O", "2a", 0.081, 0.0251, 0.52], ["O", "2a", 0.186, 0.2795, 0.8074], ["O", "2a", 0.4099, 0.2917, 0.3022], ["O", "2a", 0.5917, 0.2018, 0.7157], ["O", "2a", 0.8031, 0.2233, 0.1922], ["O", "2a", 0.9012, 0.4813, 0.4809]], "relaxed_in": "vdW-DF-cx", "starting_structure": "a measured one, of the deuterated compound, from the Crystallography Open Database", "before_relaxation": {"space_group": "Pc", "cell": {"a": 5.447, "b": 7.903, "c": 7.148, "beta": 122.41}, "sites": [["Li", "2a", 0, 0.2433, 0], ["H", "2a", 0.0133, 0.3876, 0.6077], ["H", "2a", 0.4988, 0.2275, 0.5542], ["H", "2a", 0.9005, 0.1484, 0.3247], ["Se", "2a", 0.3295, 0.1008, 0.7674], ["Se", "2a", 0.6189, 0.3946, 0.2291], ["O", "2a", 0.0779, 0.0248, 0.519], ["O", "2a", 0.1717, 0.2737, 0.7975], ["O", "2a", 0.4168, 0.2912, 0.299], ["O", "2a", 0.5755, 0.2012, 0.7121], ["O", "2a", 0.8042, 0.2299, 0.1921], ["O", "2a", 0.9005, 0.4781, 0.4757]]}}, "measured": ["Measured at an unlisted temperature: a = 5.447 Å, b = 7.903 Å, c = 7.148 Å and β = 122.41° (Liminga and Tellgren, Acta Crystallographica B 38, 1551, 1982; COD 2107041). That crystal had deuterium in place of hydrogen. The relaxed volume is 1.2% smaller. In the measured cell, the relaxed fractional coordinates put every atom within 0.07 Å of its measured place."], "notes_on_the_results": {"notes": ["Relaxed Li(H₂SeO₃)(HSeO₃): space group Pc, 24 atoms in the primitive cell, 10.69 Å³ per atom, 3.42 g/cm³", "Neighbours: Li has 6 O at 2.08 to 2.22 Å [LiO₆ octahedron, angles 86 to 92°]. H1 and H3 have 1 O at 1.06 Å, and face 1 O at 1.47 to 1.49 Å (O–H···O 172 to 174°). H2 has 1 O at 1.02 Å, and faces 1 O at 1.62 Å (O–H···O 172°). Se1 and Se2 have 3 O at 1.68 to 1.82 Å [SeO₃ trigonal pyramid]. O1, O2 and O3 have 1 H at 1.47 to 1.62 Å on another atom, 1 Se at 1.68 to 1.71 Å and 1 Li at 2.10 to 2.15 Å. O4, O5 and O6 have 1 H at 1.02 to 1.06 Å, 1 Se at 1.79 to 1.82 Å and 1 Li at 2.08 to 2.22 Å.", "Formation energy: −1.087 eV per atom, from bcc Li (space group Im-3m), H₂ molecules, trigonal Se (space group P3_121) and O₂ molecules.", "Magnetism: no moments survive from a start with parallel spins.", "Band gap (vdW-DF-cx): 4.28 eV, indirect, from the zone-boundary point k = (0.5, 0, 0) to the zone-boundary point k = (0.5, 0.5, 0). The least direct gap is 4.35 eV, at the zone-boundary point k = (0.5, 0, 0). Here k is in the reciprocal axes of the conventional cell."]}, "run_times": {"this_calculation": ["The learned potential PET-MAD, first guess at the structure, which DFT may not use (24 atoms): 11 s on 4 vCPUs (Intel Xeon).", "VASP, vdW-DF-cx single point, 2 runs (24 atoms): 59 s (20 k-points, spin-polarised, light settings) and 86 s (80 k-points) on 32 vCPUs.", "The learned potential PET-OMat, finite-difference Hessian to precondition DFT's relaxation (24 atoms): 13 s on 4 vCPUs (Intel Xeon).", "VASP, vdW-DF-cx relaxation (24 atoms, 20 k-points, 6 steps): 2.7 min on 32 vCPUs (AMD EPYC).", "VASP, vdW-DF-cx single point with band energies (24 atoms, 40 k-points, bands at 197 k-points): 3.2 min on 32 vCPUs (AMD EPYC).", "Together these used 4.5 vCPU-hours."]}}